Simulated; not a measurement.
{"formula": "Na2Ni2NpTe4", "space_group": "C2/m", "property": "Mössbauer parameters", "of": {"nucleus": "237Np"}, "method": {"name": "r²SCAN+rVV10", "program": "dft", "known_error": "In our tests its isomer shifts missed 6 measured ones by 6 mm/s on average, of a range of 92."}, "notes": ["The parameters are for atoms at rest. They are calculated with harder PAW data than usual. Velocities are for the γ ray of 59.54 keV. The coupling is eQVzz, for the ground level's tabulated quadrupole moment Q of +3886 mb (Stone, IAEA, INDC(NDS)-0833, 2021).", "The isomer shift is against NpAl₂, from the density at the nucleus by a straight line that is fitted to the measured shifts of 6 sites. So few sites, of which only one is in a metal, make the known error itself unsure. The one of Np(VI) was missed by 16 mm/s when it was left out of the fit. We haven't compared this nucleus's calculated couplings with measured ones.", "Spin–orbit coupling is left out, which can move the gradients at and beside Np and Te. In our tests it moved some heavy elements' by next to nothing, and Bi's in Bi₂Se₃ by over half.", "The gradients are those of the magnetic state, whose order, uneven filling of the orbitals or slight distortion can give a site a gradient or an asymmetry that the structure's symmetry forbids.", "The remaining notes are on the crystal's structure and ground state.", "A partly filled 5f shell has several states in r²SCAN, and a calculation can end in one that is up to 0.1 eV per atom above the lowest, with another gap and another ranking of the magnetic orders. In our tests, r²SCAN's volumes for metals with moments on uranium, plutonium or americium ran from 6% too small to 15% too large.", "The ground state's moments on neptunium are the spins alone, without the orbital moments that spin–orbit coupling brings. The real moments on neptunium, and their order, may be quite different, and in many such metals they vanish.", "DFT can miss strong correlation in the 5f bands of neptunium, so the real states at the Fermi level may be quite different.", "r²SCAN+rVV10 can give a metal moments that are too large, or that the real one lacks, and can choose the wrong order."], "caution": "The crystal's structure or ground state is in some doubt; see the notes after the results.", "values": {"sites": {"Np": {"isomer_shift_mm_per_s": 14, "quadrupole_coupling_mm_per_s": null}}}, "structure": {"cell": {"a": 15.481, "b": 4.117, "c": 8.061, "beta": 112.25}, "sites": [["Na", "4i", 0.1264, 0, 0.5506], ["Ni", "4i", 0.3029, 0, -0.0039], ["Np", "2a", 0, 0, 0], ["Te", "4i", 0.2121, 0, 0.2081], ["Te", "4i", 0.4703, 0, 0.251]], "relaxed_in": "r²SCAN+rVV10", "starting_structure": "a calculated one from the Alexandria database"}, "ground_state": {"method": "r²SCAN+rVV10", "program": "dft", "energy_above_hull_meV_per_atom": 110, "magnetic_order": "ferrimagnetic", "kind_of_order_is_decided_in_this_method": false}, "notes_on_the_results": {"notes": ["At Np the calculation gives a quadrupole coupling eQVzz of +11.79 mm/s, from Vzz = +6.03 towards a neighbouring Te and η = 0.66, with Vzz in 10²¹ V/m².", "No quadrupole coupling is given as a value, since the f shell may be partly filled, and this calculation can't be relied on for which of its orbitals are filled.", "No hyperfine field is given, since at Np it usually comes mostly from the 5f electrons' orbital moment, which needs spin–orbit coupling.", "The remaining notes are on the crystal's structure and ground state.", "The magnetic order is undecided, since the lowest states are too close to rank with confidence."]}, "run_times": {"this_property": ["r²SCAN+rVV10 single point with electric field gradients, 2 runs (9 atoms, spin-polarised, 800 eV cutoff): 8.5 min (864 k-points) and 40 min (1,600 k-points) on 16 vCPUs."]}}